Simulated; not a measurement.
{"formula": "CsGeBr3", "space_group": "R3m", "property": "an insulator's quasiparticle gap, as photoemission measures it", "method": {"name": "a repeat of G₀W₀, starting from the crystal as relaxed in r²SCAN+rVV10", "program": "VASP 6.6.1", "settings": {"start": "r²SCAN"}, "as_run": ["G₀W₀ was repeated only on a coarser k-mesh and with the smaller bases, with no estimate of the repeat's own error. The corrections for finer meshes and for the largest basis are our DFT code's in both results, and are unchecked."], "by_quantity": ["band gap, least direct gap: G₀W₀ from r²SCAN"], "the_first_calculation_in_general": "One step of many-body perturbation theory corrects a starting functional's band edges for screened exchange and correlation. Excitons, phonons and spin–orbit coupling, which usually lower absorption edges, are left out. Started from r²SCAN it averaged 0.1 eV above 24 simple solids' measured gaps, and started from HSE06 0.3, scattering by 0.2. From r²SCAN, shallow filled d levels left gaps too narrow, by 1.4 eV in CuCl and 0.5 in ZnO, probably partly because our basis is incomplete. Our DFT code calculates the quasiparticle levels. Our own scripts extrapolate them in plane waves and k-points, interpolate the corrections onto the crystal's denser bands, and for heavy atoms may estimate spin–orbit coupling from its effect in r²SCAN."}, "notes": ["VASP repeated G₀W₀ from r²SCAN on the ground state's structure, with its own PAW files, on 2 k-points. VASP also repeated the runs that extrapolate the basis, up to a cutoff of 165 eV in the screening, on a coarse mesh. The corrections for finer meshes and higher cutoffs are our DFT code's."], "caution": "Some of these results are doubtful; see the notes after them.", "structure": {"cell": {"a": 7.827, "c": 9.849}, "sites": [["Cs", "3a", 0, 0, 0], ["Ge", "3a", 0, 0, 0.4767], ["Br", "9b", 0.1606, 0.8394, 0.3423]], "relaxed_in": "r²SCAN+rVV10", "starting_structure": "a calculated one from the Materials Project"}, "values": {"band_gap_by_G₀W₀_from_r²SCAN_in_eV": 2.24, "least_direct_gap_by_G₀W₀_from_r²SCAN_in_eV": 2.24, "excess_of_the_least_direct_gap_over_the_band_gap_by_G₀W₀_from_r²SCAN_in_eV": 0}, "notes_on_the_results": {"notes": ["Band gap by G₀W₀: 2.24 eV with VASP's runs in place of those of our DFT code, against 2.20 from our DFT code alone.", "G₀W₀ was repeated only on a coarser k-mesh and with the smaller bases, with no estimate of the repeat's own error. The corrections for finer meshes and for the largest basis are our DFT code's in both results, and are unchecked."]}, "run_times": {"this_calculation": ["VASP, G₀W₀@r²SCAN quasiparticle energies with their ground state, 3 runs (5 atoms, 2 k-points): from 1.7 min (480 bands, 105 eV screening cutoff) to 2.6 min (896 bands, 165 eV screening cutoff) on 16 vCPUs, summing to 6.3 min."]}}